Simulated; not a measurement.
{"film": "amorphous In–Zn oxide (In:Zn = 2:1)", "defect": "one added F", "series": "Added F atoms in amorphous In–Zn oxide (In:Zn = 2:1), from site to site", "method": "Plane-wave PAW DFT in our DFT code, at the one k-point (¼, ¼, ¼) and at the film's own fixed lattice. r²SCAN found the structures, with the middle of a smooth cutoff at 330 eV in the searches and then at 540 eV. HSE06, DD-PBE0 and HISS are single points at those structures, at 510 eV. DD-PBE0 has 1/ε∞ = 0.246 of exact exchange, by the film's calculated ε∞, and HISS is a double range-separated hybrid. An even number of electrons was relaxed without spin, and then tested for a lower magnetic state in r²SCAN, but not in the hybrids. \"HSE06, relaxed\" is no single point, but has each structure converged again in HSE06. At each charge DFT relaxed starting structures about the site. Where a first round of those gave a form of the wanted sort, with an even number of electrons, a learned potential proposed more. The lowest form of that sort was taken, which needn't be the lowest in the cell. Where hops were searched, it then settled, step by step, into any lower minimum that it reaches with its charge kept, either over less than 0.2 eV or, if that minimum is no hop away, by a way no higher than its lowest hop. The film wasn't annealed about it. Only the ion F⁻ was searched, between the film's atoms or in the place of an O that it pushes out. The first starts lay within about 3.5 Å of the chosen O, and were followed wherever they relaxed to. A formation energy has the Fermi level at the same method's conduction edge, counts F from ½F₂ at rest, and has Kumagai and Oba's correction for a charge's images. The edges are from a 2×2×2 mesh through Γ. Electrons that spread over more than a quarter of the atoms are the band's, and give no value. Atoms' charges and spins, lengths and harmonic wavenumbers are r²SCAN's, the last with all but the defect's own atoms held. A free energy adds the ideal gases, those atoms' modes and an O₂'s spin states, less the chosen O's three modes for each O of the film that those atoms include or replace, and no other change in the film's vibrations or edges. To see whether the glass itself had relaxed, each of r²SCAN's forms was undone and relaxed, which can miss a gain. A form one hop away wasn't, and may include one. It's the end of a hop that was recorded, and others may end lower. In, Ga and Zn count as bonded to O, F or N within 2.65, 2.35 and 2.5 Å, and to Cl within 0.35 more. Two anions are bonded within 2.1 Å, or 2.3 with Cl. A metal's count of O leaves out an added O₂. Its bond to O is broken or made if it passes that length by 0.15 Å on both sides. Coordinates are in Å from the middle of the defect's anions, or from the O that has most of a lone hole, as are a form's distances to the chosen site and to other forms. The film's change leaves out any atom that is added or taken out, with its bonds.", "film's_making": "The film is modelled by 8 cubic, periodic and stoichiometric cells of 168 atoms, with no surface and no hydrogen of their own. A learned potential cooled each from a melt, at 30 K/ps from 1,900 to 700 K, at no pressure. Most compositions were cooled more slowly, but those like this one then tend to crystallise. r²SCAN relaxed the cells to zero pressure, though a cube keeps a shear stress of about 1 GPa, and aged them: it put a vacancy (neutral, and +2) or a proton at each O, or a hydride beside each metal atom, relaxed, undid that and relaxed again, and kept any form that was over 0.04 eV lower with no O–O or metal–metal bond. A wider search can still find lower ones. A sputtered or ALD film isn't made so, and its structure may differ.", "known_errors": "At 30 sites of ten such defects in three compositions, r²SCAN's search was repeated with up to twice the starts and other random shakes. Of their 55 forms, 51 kept their energy within 0.05 eV. The other four differed by 0.3 to 0.5 eV (20 to 35% of r²SCAN's mean gap), two each way, so a search can miss a lower form. In cells four times as large, relaxed again in r²SCAN at the lower cutoff and with no new search, 55 formation energies moved by 0.13 eV, and 39 levels by 0.12 (root mean squares; both about 9% of that gap). Those of charged added O, of two holes and of two trapped electrons moved by up to 0.5. At the same structures, 16 r²SCAN levels differed in VASP by 0.04 eV, and 47 formation energies by 0.08 (root mean squares; 3 and 6% of that gap).", "lab_check": "No energy or level of this defect in an amorphous film was compared with a measurement, so those and their trends with composition are unchecked. In crystals, the enthalpies of making ZnF₂ and GaF₃ from their metals' oxides and F₂, with O₂ given off, were compared with measured ones, at 298 K and with r²SCAN's harmonic modes. HSE06's were 2.5% off (0.05 eV for each F; a root mean square), within our bar of 0.2 eV, r²SCAN's and DD-PBE0's 3%, and HISS's 6%. HSE06's gap of amorphous InGaZnO₄ is 21% under measured ones, and DD-PBE0's and HISS's are 8 to 9% over.", "cell": {"atoms": "In48 Zn24 O96", "side_Å": 13.0, "film's_density_g/cm³": 6.48}, "site": "cell 2, site 156, an O that was chosen at random, apart from its cell's others", "cell's_gap_eV": {"r²SCAN": 0.71, "HSE06": 1.81, "DD-PBE0": 2.46, "HISS": 2.69, "HSE06, relaxed": 1.94}, "calculated_static_permittivity_in_the_correction": 14.2, "charges": [{"charge": "−1", "starting_structures": "45", "it_is": "a fluoride ion", "its_anions": [{"atom": "F", "its_metals_(and_how_many_O_each_has)": "Zn at 2.07 Å (3 O), In at 2.18 Å (5 O), In at 2.47 Å (6 O)", "Bader_charge_e": -0.8}], "from_the_chosen_site_Å": 4.66, "film's_change": {"furthest_move": "Zn by 1.05 Å", "move_over_0.5_Å": "2 Zn and 1 O", "bonds_broken": "2 Zn–O", "bonds_made": "1 In–O and 1 Zn–O"}, "atoms_within_3.5_Å_xyz": "F 0.00 0.00 0.00; Zn -1.63 1.05 0.73; In 0.44 0.45 -2.09; In 0.91 -2.29 -0.11; O 0.02 -1.65 -1.97; O 1.15 1.90 1.28; Zn 2.53 0.82 0.61; O -2.83 -0.33 0.05; O -1.62 0.18 2.47; O -1.00 -2.60 1.01; O 2.47 0.67 -1.51; O -1.73 0.93 -2.27; O 2.80 -1.07 0.45; In 0.36 1.06 2.99; O 1.01 -0.91 3.04; In -2.55 -1.09 -1.86; O -1.85 2.88 0.25; O 0.61 2.64 -2.19", "its_own_atoms'_wavenumbers_cm⁻¹": [367, 260, 222], "formation_energy_eV": {"r²SCAN": -2.87, "HSE06": -2.89, "DD-PBE0": -3.19, "HISS": -3.76, "HSE06, relaxed": -2.83}, "of_which_the_images'_correction_in_r²SCAN_eV": 0.06, "to_add_for_a_free_energy_eV": {"against": "1 bar of F₂", "100 °C": 0.33}}], "notes": ["At charge −1, this is the form into which it settled while its hops were searched, 0.09 eV under the first search's lowest in r²SCAN.", "HSE06's relaxation of the perfect film moved an atom by 0.8 Å, so its formation energies may include a change of the film's own."], "note_on_the_runs": "A run of rough relaxations has up to four, with the time of all and the steps of the longest.", "run_times": ["rough r²SCAN relaxations of a search, in our DFT code, 15 runs (168 to 169 atoms): 47 to 1,505 s each on 4 vCPUs (AMD EPYC, Intel Xeon).", "relaxations with a learned potential, and not DFT (169 atoms): 8 s on one shared H100.", "r²SCAN relaxation and single point, in our DFT code, 5 runs (168 to 169 atoms): 164 to 292 s each on 8 vCPUs (AMD EPYC).", "single points in HSE06, DD-PBE0, HISS, with the search for lower states, in our DFT code, 2 runs (169 atoms): 41 to 67 s each on one H100.", "HSE06 relaxation and single point, in our DFT code, 2 runs (169 atoms): 22 to 24 s each on one H100.", "r²SCAN force constants by finite differences, in our DFT code, 3 runs (168 to 169 atoms): 171 to 411 s each on 8 vCPUs (AMD EPYC, Intel Xeon).", "the molecule F₂ in each method, with its modes, in our DFT code (2 atoms): 208 s on 8 vCPUs (AMD EPYC 9755).", "single points in HSE06, DD-PBE0, HISS, with the search for lower states, in our DFT code (168 atoms): 50 s on one H200.", "HSE06 relaxation and single point, in our DFT code (168 atoms): 26 s on one H200.", "single points in r²SCAN, HSE06, DD-PBE0, HISS, with the search for lower states, in our DFT code (168 atoms): 145 s on one H200.", "single points in HSE06, with the search for lower states, in our DFT code (168 atoms): 40 s on one H200."]}